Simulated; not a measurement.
{"formula": "LaRh2Si2", "space_group": "P4/nmm", "property": "Bader charges", "method": {"name": "r²SCAN, with Bader's analysis of the density", "program": "our DFT code", "known_error": "In our tests on over 100 crystals, our DFT code's and VASP's mean charges of an element differed by 0.01 e in the median, and by about 0.3 e at most, in perchlorates, where our DFT code's match a calculation with all the electrons."}, "notes": ["Sites are numbered by element in the order of the structure's list, and are given only where an element's atoms differ by 0.05 e or more.", "A Bader charge is not an oxidation state: in a salt it's usually smaller, and in an alloy it also counts how the atoms share the space.", "Our own script averages the atoms' charges, and gives any maximum of the density on a bond between two like atoms of a non-metal or metalloid to those atoms.", "Electrons between the atoms, as in an electride, count as an atom's unless the density has a maximum there."], "caution": "The crystal's structure or ground state is in some doubt; see the notes after the results.", "values": {"mean_charges_e": {"La": 1.58, "Rh": -1.13, "Si": 0.34}, "charges_of_unlike_sites_e": {"Rh1": -0.91, "Rh2": -1.35, "Si1": 0.36, "Si2": 0.31}, "mean_basin_volumes_Å3": {"La": 19.8, "Rh": 20.0, "Si": 14.0}}, "structure": {"origin_choice": 2, "cell": {"a": 4.205, "c": 9.926}, "sites": [["La", "2c", 0.25, 0.25, 0.2566], ["Rh", "2a", 0.75, 0.25, 0], ["Rh", "2c", 0.25, 0.25, 0.6254], ["Si", "2b", 0.75, 0.25, 0.5], ["Si", "2c", 0.25, 0.25, 0.8749]], "relaxed_in": "r²SCAN", "starting_structure": "a calculated one from the Alexandria database"}, "ground_state": {"method": "r²SCAN", "program": "our DFT code", "energy_above_hull_meV_per_atom": 46, "magnetic_order": "none"}, "notes_on_the_results": {"notes": ["The remaining notes are on the crystal's structure and ground state.", "The crystal lies 46 meV per atom above another structure of this formula, one from the Materials Project in space group I4/mmm."]}, "run_times": {"this_property": ["Our DFT code, r²SCAN single point with Bader charges (10 atoms, 486 k-points): 31 s on 4 vCPUs (AMD EPYC)."]}}